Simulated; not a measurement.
{"formula": "In3SI7", "space_group": "P3m1", "property": "Bader charges", "method": {"name": "r²SCAN+rVV10, with Bader's analysis of the density", "program": "our DFT code", "known_error": "In our tests on over 100 crystals, our DFT code's and VASP's mean charges of an element differed by 0.01 e in the median, and by about 0.3 e at most, in perchlorates, where our DFT code's match a calculation with all the electrons."}, "notes": ["A Bader charge is not an oxidation state: in a salt it's usually smaller, and in an alloy it also counts how the atoms share the space.", "Our own script averages the atoms' charges, and gives any maximum of the density on a bond between two like atoms of a non-metal or metalloid to those atoms.", "The values leave out spin–orbit coupling.", "The remaining notes are on the crystal's structure and ground state.", "The gap of a halide in r²SCAN+rVV10 is typically 25 to 35% too narrow, by our tests.", "With spin–orbit coupling a gap in r²SCAN+rVV10 is usually too narrow, so it needn't be nearer the real one than the gap without."], "values": {"mean_charges_e": {"In": 1.26, "S": -0.87, "I": -0.42}, "mean_basin_volumes_Å3": {"In": 17.3, "S": 31.9, "I": 44.1}}, "structure": {"cell": {"a": 8.185, "c": 6.774}, "sites": [["In", "3d", 0.1549, 0.8451, 0], ["S", "1a", 0, 0, 0.1958], ["I", "1b", "1/3", "2/3", 0.7444], ["I", "3d", 0.5009, 0.4991, 0.2376], ["I", "3d", 0.8328, 0.1672, 0.7298]], "relaxed_in": "r²SCAN+rVV10", "starting_structure": "a calculated one from the Alexandria database"}, "ground_state": {"method": "r²SCAN+rVV10", "program": "our DFT code", "energy_above_hull_meV_per_atom": 21, "magnetic_order": "none"}, "run_times": {"this_property": ["Our DFT code, r²SCAN+rVV10 single point with Bader charges (11 atoms, 150 k-points): 68 s on 4 vCPUs (Intel Xeon)."]}}